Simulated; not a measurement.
{"formula": "MgSO4·H2O", "space_group": "C2/c", "property": "point defect", "of": {"defect": "interstitial Mg"}, "method": {"name": "r²SCAN supercell at one k-point, searched from several starting structures in PBEsol, corrected for its size, and set against HSE06's band edges", "program": "VASP 6.6.1, with our DFT code for the band edges and the permittivity, and pydefect 0.10.1 for the correction"}, "notes": ["Charges from +2 to −4 were calculated, in a supercell of 90 atoms whose images lie 10.3 Å apart. There, at one mean-value k-point, away from Γ, VASP relaxed 15 defect structures with PBEsol, and then, with r²SCAN, the best at each charge that the defect held. A relaxation stops, often at its first step in the second functional, once it is predicted to gain under 4 meV more in the first or 8 meV in the second, and that gain is counted. One that runs out of steps may have up to 50 meV left. The size correction (after Kumagai and Oba) uses a static permittivity of 4.5 to 7.8 by axis.", "Only its likeliest places were calculated, so a lower one may have been missed. Only the nearest neighbours are listed, so longer bonds may be left out.", "The remaining notes are on the crystal's structure and ground state.", "The gap in r²SCAN is typically 20 to 30% too narrow, by our tests."], "caution": "Some of these results are doubtful; see the notes after them.", "values": {"stable_charges": null, "transition_levels": null, "formation_energy_with_fermi_level_at_valence_band_top_eV": null, "formation_energy_with_fermi_level_in_mid_gap_eV": null}, "structure": {"cell": {"a": 6.783, "b": 7.775, "c": 7.507, "beta": 116.09}, "sites": [["Mg", "4c", 0.25, 0.25, 0], ["H", "8f", 0.0875, 0.0439, 0.7057], ["S", "4e", 0, 0.4113, 0.25], ["O", "4e", 0, 0.8812, 0.25], ["O", "8f", 0.0259, 0.3037, 0.1013], ["O", "8f", 0.1972, 0.477, 0.8466]], "relaxed_in": "r²SCAN", "starting_structure": "a measured one from the Crystallography Open Database"}, "ground_state": {"method": "r²SCAN", "program": "our DFT code", "energy_above_hull_meV_per_atom": 0, "magnetic_order": "none"}, "notes_on_the_results": {"notes": ["The band edges are HSE06's, by our DFT code, 7.7 eV apart. Aligned by the mean electrostatic potential, HSE06's valence-band top lies 0.86 eV below r²SCAN's, and its conduction-band bottom 0.39 eV above r²SCAN's, whose gap is 6.43 eV with the supercell's settings. Unless it is said below, a deep level stays put while those edges move, so its depth changes by that edge's shift.", "The defect's levels aren't settled, since at a charge of 0 a run didn't finish or didn't settle, and at a charge of −4 the whole cell rearranged. Started from the same rearrangement, the perfect supercell gains nothing that matters in PBEsol, so the rearrangement is the defect's own, and reaches too far for this cell.", "The study goes on without counting those runs of the defect, so none of the numbers below is settled. That leaves no calculated state at a charge of −4, though one there may be stable. It may lie far lower, so any formation energy below may be far too high, and any charge beyond those that were calculated is a guess. As the Fermi level rises through the gap, the defect's charge goes from +2 to +1, then 0, then −3. (+2/+1) lies 3.00 eV above the valence-band top and 4.67 eV below the conduction-band bottom: its electron traps itself on and around one S (one with 4 O neighbours). That comes from the closed shell's own orbital, counted from the band edge, which avoids the self-interaction that spreads such a carrier. This level moves with that edge, so HSE06's shift is no part of its depth. In our tests an electron that spreads this far over its neighbours came out up to 1 eV deeper than in HSE06, where that charge often wasn't stable. (+1/0) isn't settled: it comes out 4.34 eV above the valence-band top and 3.33 eV below the conduction-band bottom, but would move towards the trapped electron's level by as much as that one is too deep. The crossing (+2/0) doesn't depend on that, and lies 3.67 eV above the valence-band top. (0/−3) lies 5.73 eV above the valence-band top and 1.94 eV below the conduction-band bottom. It takes more than one electron at once (negative U), and there the charge −1 lies 0.58 eV higher and −2 lies 1.58 eV higher.", "At a charge of +2, it has 6 O at 2.00 to 2.16 Å and 1 H at 2.35 Å, and one H atom has moved 1.2 Å away from it. At a charge of 0, it has 5 O at 1.97 to 2.21 Å and 3 H at 2.15 to 2.35 Å, and 2 H atoms have moved 2.3 to 2.5 Å off their sites. At a charge of −3, with one unpaired electron and 54% of the atoms' spin on one S, it has 5 O at 1.91 to 2.08 Å and 1 H at 2.28 Å, and one S atom has moved 1.2 Å away from it. At a charge of +1 the defect has the trapped electron. 29% of its orbital is on one S, with 65% in all on four O nearby. The S's 4 bonds to O, of 1.45 to 1.51 Å, lengthen by between 0.01 and 0.76 Å. At one O, the angle between its two bonds closes from 150° to 131°. A bond breaks between one H and one O, which part from 1.00 to 2.60 Å. A bond forms between one H and one O, which close from 2.72 to 0.97 Å.", "Formation energy, not settled: 3.36 eV with the Fermi level in mid-gap (−3.48 eV at the valence-band top and −1.95 eV at the conduction-band bottom), under the conditions of growth that favour the defect most, with a chemical potential, counted from the element at 0 K, of −4.35 eV for Mg, in equilibrium with H₂ gas at 1000 K and 1 bar and solid Mg₃(SO₄)₂(OH)₂. Under the conditions that favour it least, it costs 2.16 eV more. Where the energy is below zero, the defect would form until it had moved the Fermi level.", "At a charge of +1 the defect can capture a hole from the valence-band top, which frees 3.00 eV. Its luminescence isn't settled, since its levels aren't, so these numbers are only for information. The atoms then rearrange, by 8.0 amu^½ Å in mass-weighted distance, and give 3.22 eV to phonons, which is more than that, so it gives off no light. Of that relaxation, 0.45 eV is the correction for the cell's size, mostly for the ions' polarisation beyond it. The motion and its forces are only those within the cell. An atom moves by 1.5 Å or more, so that distance is too long if a like site lies nearer. By the forces that set off that motion, the phonons' mean energy is 53 meV, and so the Huang–Rhys factor is 61. The two states' parabolas cross 0.00 eV up, which is the classical barrier to capture without light. Any error in HSE06's gap passes into these energies.", "At a charge of 0 at least one starting structure didn't settle, or rearranged the whole cell, and is left out. At a charge of −3 the defect has more electrons than its kind usually holds. The extra electrons may be trapped on the host's atoms beside it, and no run shows whether they would be lower if trapped far away.", "These further numbers aren't settled. A state at a charge of −4 isn't counted, since the whole cell rearranged. If it is counted, then by r²SCAN's own states, at +2, +1, 0, −1, −2, −3 and −4, without the trapped one, (−3/−4) lies 1.53 eV below the conduction-band bottom."], "on_the_method": {"known_error": "This sort of defect wasn't checked systematically, but donors' levels deeper than 0.1 eV were 0.4 eV from measured ones on average, and anion vacancies' 0.6 eV; formation energies were 0.5 eV off for Schottky and Frenkel pairs, nearly all in halides, and a like calculation of neutral oxygen vacancies was 0.8 eV off."}}, "run_times": {"this_property": ["Our DFT code, r²SCAN single point (18 atoms, 63 k-points): 14 s on 4 vCPUs (Intel Xeon).", "Our DFT code, HSE06 single point (18 atoms, 30 k-points): 28 s on 16 vCPUs (Intel Xeon).", "Our DFT code, r²SCAN single point with band energies (18 atoms, 135 k-points, bands at 4 k-points): 21 s on 4 vCPUs (Intel Xeon).", "Our DFT code, r²SCAN DFPT Γ-point phonons, permittivity and Born charges with their ground state (18 atoms, 63 k-points, further k-points of its own for the field's response): 24 s on 16 vCPUs (AMD EPYC).", "pydefect, finite-size charge corrections, 29 runs: 2 to 6 s each on 4 vCPUs (AMD EPYC), summing to 88 s.", "Its runs, timed or not, include those on the perfect crystal, and any on an element, but not those behind its hull of competing phases."]}}